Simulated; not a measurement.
{"compound": "Al2(C8H20N3)H5", "formula": "C8H25Al2N3", "g_per_mol": 217.3, "ligands_with_charges_guessed_from_their_bond_lengths": {"C8H20N3": "CN(C)CC[N-]CCN(C)C, bound by 3 N to 2 metal atoms", "H": "[H-], bound by 1 H"}, "crystal": "The start is a measured structure (at 173 K, Luo et al., 2006, doi:10.1039/b607164c; COD 7007544). As it's used here, it's in P2_12_12_1 and is made of molecules, with 4 C8H25Al2N3 in a primitive cell.", "method": "Plane-wave PAW DFT in VASP 6.6.1, at 520 eV, without spin–orbit coupling. rev-vdW-DF2 relaxed the crystal, with its cell and in its starting symmetry unless a mode at Γ proved clearly unstable, and the free molecule. r²SCAN-D4, r²SCAN+rVV10 and, in all but the dearest crystals, PBE0-D4 are single points on those structures. The compound is taken to stay this crystal and to evaporate whole: melting, other crystal forms, the loss of a ligand and decomposition weren't calculated, so a value doesn't show that it can be sublimed. Each molecule is in a cube that keeps it over 9 Å from its images, with a dipole correction. The crystal's k-mesh is 3×2×1 for its energies, in a primitive cell of 6.2×12.6×17.2 Å, and repeats over at least 10.5 Å for its relaxation. PBE0's exact exchange is cut off at 7 Å in both phases. No larger or smaller molecule was tried in the vapour. Its vibrations weren't calculated, so it has no vapour pressure, and the crystal's stability is untested.", "known_errors": ["In a check against measurements, rev-vdW-DF2 met our marks for enthalpies and temperatures, but missed our mark for changes between like compounds. They're mostly halides, carbonyls, cyclopentadienyls and β-diketonates, with no amide or alkoxide. Some vibrations, single points and gases' shapes were redone after its first scores.", "On 69 measured crystals the enthalpy's mean error was 13% in rev-vdW-DF2, 13% in r²SCAN-D4, 19% in r²SCAN+rVV10 and 11% in PBE0-D4, with biases of +8%, +3%, +17% and +3%. Part of that is the measurements', as two of one compound differ by 13% on average, in the 39 that have several. In rev-vdW-DF2 the change between 92 like pairs was off by 14 kJ/mol (81% of its mean size), with the right sign in 40 of the 53 changes of 10 kJ/mol or more.", "On 29, the kelvins at which a measured pressure is reached were off by 8%, 12%, 8% and 12%, in that order of methods, and the pressures by a mean 1.0, 1.6, 1.0 and 1.7 powers of ten. For the 16 metal-organics, hypothetical packings included, log10 of the calculated pressure over the measured one averaged +1.2, +1.9, +0.1 and +2.4, and 9 M(acac)3's entropies of sublimation were 12 to 20% too high, which r²SCAN+rVV10's high enthalpies offset.", "Hypothetical packings were off by 24% in 25 enthalpies and 15% in 6 temperatures, in rev-vdW-DF2. The worst temperature, ZrBr4's, was off by -44%.", "A second DFT program, our DFT code, repeated 44 early crystals' static energies on the same structures. It differed by a mean 1.5% in r²SCAN+rVV10, but was always lower in rev-vdW-DF2: by 4 to 7% for compounds with carbon, and by up to 18% for halides.", "In small crystals, 680 eV (six tested) or finer grids (five) moved the static energies by 0.6% at most. Another 3 Å on the least vacuum and the mesh's least repeat (eleven) moved them by up to 0.3%, or 2% in SbI3. A larger cell for the vibrations moved six crystals' entropies by up to 1.6%, and their lowest optical modes by up to 7%, but in 39 whose first cell had forces of over 0.04 eV/Å it moved the entropy by up to 6%, and in 17 of those a low mode by 10 to 58%. ", "For a random 30 early molecules of over 35 atoms, a longer search of the gas's shapes, from another seed, gained at most 0.6 kJ/mol (0.3% of the static energy). "], "spin": {"net_unpaired_electrons": "0", "about": "No other spin of the crystal's own molecule was calculated."}, "sublimation": [{"change": "Al2(C8H20N3)H5, crystal → Al2(C8H20N3)H5, gas", "static_energy_kJ_per_mol": {"rev-vdW-DF2": 117.5, "r²SCAN-D4": 105.5, "r²SCAN+rVV10": 117.3, "PBE0-D4": 104.1, "range": "13.4 kJ/mol, 12% of their mean size"}, "enthalpy_at_298_K_kJ_per_mol_guessed_as_2RT_less": {"rev-vdW-DF2": 112.6, "r²SCAN-D4": 100.6, "r²SCAN+rVV10": 112.3, "PBE0-D4": 99.1, "range": "13.5 kJ/mol, 13% of their mean size"}}], "parts_of_the_first_static_energy_kJ_per_mol": {"parting_the_rigid_molecules_in_rev-vdW-DF2": 124.7, "their_relaxing_in_the_gas_in_rev-vdW-DF2": -7.1, "the_D4_term_of_r²SCAN-D4": 54.5, "the_D4_term_of_PBE0-D4": 86.0}, "in_rev-vdW-DF2": {"mean_bonds_Å": {"measured": {"Al–N": 2.076}, "relaxed_crystal": {"Al–N": 2.094}, "gas": {"Al–N": 2.104}}, "crystal": {"density_g_per_cm3": 1.074, "short_contacts_between_molecules_Å": {"H···H": 2.23, "C···H": 2.86, "C···C": 3.66, "Al···C": 3.83}, "space_group": "P2_12_12_1", "hall_symbol": "P 2ac 2ab", "cell_Å_and_degrees": [6.164, 12.646, 17.23, 90.0, 90.0, 90.0], "fractional_sites": "Al 0.2796 0.3885 0.1797; Al 0.2758 0.5676 0.0353; N 0.2571 0.6799 0.1315; N 0.2129 0.4430 0.9485; N 0.1052 0.4753 0.1050; C 0.4694 0.7063 0.1667; C 0.1562 0.7789 0.1027; C 0.4130 0.4055 0.9102; C 0.0603 0.4817 0.8884; C 0.1121 0.6292 0.1901; C 0.1099 0.3562 0.9935; C 0.9655 0.5497 0.1500; C 0.9689 0.4033 0.0572; H 0.4467 0.7617 0.2159; H 0.5728 0.7442 0.1227; H 0.5467 0.6334 0.1877; H 0.1441 0.8370 0.1505; H 0.9929 0.7627 0.0800; H 0.2548 0.8112 0.0551; H 0.3780 0.3396 0.8699; H 0.4860 0.4710 0.8771; H 0.5298 0.3787 0.9542; H 0.0189 0.4169 0.8478; H 0.1353 0.5472 0.8562; H 0.9111 0.5110 0.9158; H 0.0175 0.6898 0.2216; H 0.2156 0.5879 0.2326; H 0.0163 0.3038 0.9544; H 0.2400 0.3094 0.0207; H 0.8660 0.5068 0.1931; H 0.8519 0.5895 0.1097; H 0.8312 0.4484 0.0326; H 0.8970 0.3395 0.0930; H 0.3243 0.2752 0.1384; H 0.1163 0.3783 0.2534; H 0.5012 0.4510 0.2004; H 0.1455 0.6494 0.9807; H 0.5351 0.5532 0.0340"}, "gas": {"Al2(C8H20N3)H5": {"search": "The learned potential OrbMol-v2 relaxed 16 shaken starts, with any groups turned, and no other isomer tried. DFT relaxed the shape that it has in the crystal's start, and the potential's lowest. They ended within 0.3 kJ/mol.", "ligand_atoms_at_bonding_distance": "Al has 3 H and 1 N; Al has 2 H and 3 N", "dipole_D": 5.38, "structure_Å": "Al 0.229 1.917 -1.634; Al -0.528 -0.327 0.749; N 0.990 0.707 1.976; N -1.696 -1.355 -0.818; N 0.662 0.141 -0.740; C 0.433 1.898 2.654; C 1.517 -0.233 2.987; C -3.049 -0.775 -0.968; C -1.812 -2.788 -0.475; C 2.068 1.100 1.023; C -0.909 -1.186 -2.074; C 2.041 0.182 -0.191; C 0.557 -0.957 -1.735; H 1.217 2.418 3.236; H -0.372 1.584 3.332; H 0.017 2.580 1.902; H 1.976 -1.097 2.492; H 0.693 -0.603 3.612; H 2.266 0.272 3.626; H -3.604 -1.283 -1.779; H -3.599 -0.893 -0.025; H -2.960 0.295 -1.195; H -2.411 -3.318 -1.239; H -2.292 -2.894 0.507; H -0.813 -3.238 -0.410; H 3.055 1.073 1.520; H 1.870 2.130 0.699; H -1.032 -2.065 -2.732; H -1.299 -0.302 -2.597; H 2.760 0.546 -0.950; H 2.351 -0.845 0.090; H 1.006 -1.878 -1.308; H 1.119 -0.713 -2.656; H -1.282 1.773 -2.185; H 1.390 1.933 -2.763; H 0.361 3.034 -0.476; H -0.138 -1.741 1.418; H -1.737 0.616 1.216"}}}, "run_times": ["r²SCAN single point on a molecule, to choose its spin, in VASP (38 atoms): 63 s on 16 vCPUs (Intel Xeon).", "rev-vdW-DF2 relaxation of a crystal and its cell in VASP (152 atoms): 1,044 s on 16 vCPUs (AMD EPYC).", "single points on a crystal, up to r²SCAN+rVV10, in VASP (152 atoms): 540 s on 16 vCPUs (AMD EPYC).", "single points on a crystal, up to PBE0, in VASP (152 atoms): 2,722 s on 16 vCPUs (Intel Xeon).", "rev-vdW-DF2 single point on a molecule in its crystal's shape, in VASP (38 atoms): 95 s on 16 vCPUs (AMD EPYC).", "a search of a molecule's shapes, with the learned potential OrbMol-v2 (38 atoms): 40 s on 8 vCPUs (Intel Xeon).", "rev-vdW-DF2 relaxation of a molecule in VASP, 2 runs (38 atoms): 480 to 1,384 s each on 16 vCPUs (AMD EPYC, Intel Xeon).", "single points on a molecule, up to r²SCAN+rVV10, in VASP (38 atoms): 396 s on 16 vCPUs (AMD EPYC).", "single points on a molecule, up to PBE0, in VASP (38 atoms): 565 s on 16 vCPUs (Intel Xeon)."]}